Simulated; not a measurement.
{"formula": "C13H21NO2S2", "space_group": "P2_1", "property": "Bader charges", "method": {"name": "r²SCAN+rVV10, with Bader's analysis of the density", "program": "our DFT code", "known_error": "In our tests on over 100 crystals, our DFT code's and VASP's mean charges of an element differed by 0.01 e in the median, and by about 0.3 e at most, in perchlorates, where our DFT code's match a calculation with all the electrons."}, "notes": ["Sites are numbered by element in the order of the structure's list, and are given only where an element's atoms differ by 0.05 e or more.", "A Bader charge is not an oxidation state: in a salt it's usually smaller, and in an alloy it also counts how the atoms share the space.", "Our own script averages the atoms' charges, and gives any maximum of the density on a bond between two like atoms of a non-metal or metalloid to those atoms.", "The remaining notes are on the crystal's structure and ground state.", "In a crystal of molecules, the gap in r²SCAN+rVV10 was typically 35 to 45% narrower than by G₀W₀ in our tests."], "values": {"mean_charges_e": {"C": 0.03, "H": 0.08, "O": -1.28, "N": -1.41, "S": 0.99}, "charges_of_unlike_sites_e": {"C1": 0.04, "C2": -0.25, "C3": 0.52, "C4": 0.05, "C5": 0.38, "C6": 0.02, "C7": 0.0, "C8": -0.03, "C9": -0.28, "C10": -0.01, "C11": -0.03, "C12": -0.03, "C13": -0.04, "H1": 0.0, "H2": 0.04, "H3": 0.02, "H4": 0.05, "H5": 0.01, "H6": 0.0, "H7": 0.01, "H8": 0.62, "H9": 0.03, "H10": 0.02, "H11": 0.01, "H12": 0.0, "H13": 0.05, "H14": 0.02, "H15": 0.07, "H16": 0.03, "H17": 0.48, "H18": 0.09, "H19": 0.01, "H20": 0.09, "H21": 0.01, "O1": -1.19, "O2": -1.36, "S1": 0.23, "S2": 1.75}, "mean_basin_volumes_Å3": {"C": 9.0, "H": 6.3, "O": 16.6, "N": 12.7, "S": 20.8}}, "structure": {"cell": {"a": 7.529, "b": 9.038, "c": 10.824, "beta": 109.84}, "sites": [["C", "2a", 0.0313, -0.0046, 0.1356], ["C", "2a", 0.0548, 0.4906, 0.6291], ["C", "2a", 0.1037, 0.9464, 0.0274], ["C", "2a", 0.1263, 0.0611, 0.3748], ["C", "2a", 0.139, 0.4024, 0.8633], ["C", "2a", 0.1889, 0.9898, 0.2688], ["C", "2a", 0.1808, 0.4233, 0.7375], ["C", "2a", 0.3182, 0, 0.7876], ["C", "2a", 0.3407, 0.3996, 0.589], ["C", "2a", 0.3458, 0.3728, 0.7144], ["C", "2a", 0.3955, 0.7923, 0.662], ["C", "2a", 0.3797, 0.5068, 0.2662], ["C", "2a", 0.4765, 0.9106, 0.7666], ["H", "2a", 0.0087, 0.4572, 0.0685], ["H", "2a", 0.0164, 0.6103, 0.886], ["H", "2a", 0.105, 0.1805, 0.3564], ["H", "2a", 0.1036, 0.2855, 0.8708], ["H", "2a", 0.2192, 0.0203, 0.0275], ["H", "2a", 0.2346, 0.0512, 0.472], ["H", "2a", 0.2287, 0.8743, 0.2945], ["H", "2a", 0.2609, 0.7811, 0.0065], ["H", "2a", 0.2148, 0.9275, 0.8069], ["H", "2a", 0.2462, 0.0624, 0.698], ["H", "2a", 0.3137, 0.0454, 0.2613], ["H", "2a", 0.2622, 0.44, 0.2731], ["H", "2a", 0.3083, 0.7138, 0.6924], ["H", "2a", 0.306, 0.8444, 0.5711], ["H", "2a", 0.3221, 0.5941, 0.1941], ["H", "2a", 0.3705, 0.08, 0.8672], ["H", "2a", 0.3828, 0.5252, 0.9732], ["H", "2a", 0.4457, 0.3732, 0.545], ["H", "2a", 0.4482, 0.5588, 0.362], ["H", "2a", 0.4644, 0.3203, 0.7881], ["H", "2a", 0.5069, 0.7309, 0.6408], ["O", "2a", 0.1683, 0.7977, 0.0502], ["O", "2a", 0.4432, 0.7243, 0.9478], ["N", "2a", 0.3046, 0.4347, 0.98], ["S", "2a", 0.136, 0.4877, 0.4986], ["S", "2a", 0.3985, 0.3018, 0.0833]], "relaxed_in": "r²SCAN+rVV10", "starting_structure": "a measured one from the Crystallography Open Database"}, "ground_state": {"method": "r²SCAN+rVV10", "program": "our DFT code", "energy_above_hull_meV_per_atom": 146, "magnetic_order": "none"}, "notes_on_the_results": {"notes": ["The basins leave out 3% of the cell, where the density is under 0.001 electrons per bohr³.", "The remaining notes are on the crystal's structure and ground state.", "Its volume ends 6% smaller than in the measured structure from which it began. The calculation leaves out thermal and zero-point expansion."]}, "run_times": {"this_property": ["Our DFT code, r²SCAN+rVV10 single point with Bader charges (78 atoms, 60 k-points): 76 s on 16 vCPUs (Intel Xeon)."]}}